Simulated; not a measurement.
{"formula": "SrPd4In8", "space_group": "I4/mmm", "property": "plasma frequency and Fermi velocity", "method": {"name": "r²SCAN", "program": "The DFT code and BoltzTraP2 26.3.1", "known_error": "In our tests on 28 metals, its plasma frequencies missed the measured ones by 13% in the median and were mostly too high, most of all in the magnets Fe and FeSn, at 1.7 and 2.6 times the measured."}, "notes": ["BoltzTraP2 interpolated the bands from 511 irreducible k-points. The sums over the Fermi surface are at 300 K, without spin–orbit coupling. The plasma frequency is Drude's, unscreened. All electrons are taken to have one mean free path λ, which isn't calculated. Correlations that make electrons heavier are left out."], "structure": {"cell": {"a": 9.656, "c": 5.802}, "sites": [["Sr", "2a", 0, 0, 0], ["Pd", "8f", 0.25, 0.25, 0.25], ["In", "8i", 0.3415, 0, 0], ["In", "8j", 0.2773, 0.5, 0]], "relaxed_in": "r²SCAN", "starting_structure": "a calculated one from the Alexandria database"}, "values": {"plasma_frequency_eV": 4.53, "rms_fermi_velocity_1e5_m_per_s": 7.05, "resistivity_times_mean_free_path_1e-16_ohm_m2": 18.0, "lowest_plasma_frequency_eV": 4.08, "highest_plasma_frequency_eV": 4.73, "resistivity_times_mean_free_path_along_best_axis_1e-16_ohm_m2": 16.8, "resistivity_times_mean_free_path_along_worst_axis_1e-16_ohm_m2": 21.1}, "ground_state": {"method": "r²SCAN", "program": "dft", "energy_above_hull_meV_per_atom": 66, "magnetic_order": "none"}, "notes_on_the_results": {"notes": ["The plasma frequency is 4.73 eV in the ab plane and 4.08 along c, with a root mean square of 4.53. On their own k-mesh, these sums have 0.33 states per eV and atom at the Fermi level.", "The resistivity times λ is 16.8 × 10⁻¹⁶ Ω m² in the ab plane and 21.1 along c, with a harmonic mean of 18.0."]}, "run_times": {"this_property": ["r²SCAN single point with band energies (13 atoms, 160 k-points, bands at 36 k-points): 18 s on 4 vCPUs (Intel Xeon).", "r²SCAN single point with band energies, 6 runs (13 atoms, 160 k-points): from 8 s (bands at 84 k-points) to 50 s (bands at 320 k-points) on 16 vCPUs, summing to 3.1 min.", "BoltzTraP2, band interpolation and Boltzmann transport, 4 runs (13 atoms, 7 bands): from 6 s (84 irreducible k-points) to 9 s (511 irreducible k-points) on 4 vCPUs (AMD EPYC), summing to 29 s.", "Together these used 53 vCPU-minutes."]}}